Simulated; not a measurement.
{"formula": "Rb4CdPu3O12", "space_group": "Im-3m", "property": "effective masses", "method": {"name": "r²SCAN without spin–orbit coupling or phonons, as the bare bands' conductivity masses, averaged over each edge's carriers at 300 K", "program": "The DFT code and BoltzTraP2 26.3.1", "known_error": "We have no test on magnets or on bands as narrow as its electrons', whose masses depend strongly on the functional, and whose real carriers often hop as small polarons."}, "notes": ["The distance to the next band is the least at one k-point, among the states within 0.1 eV of the edge.", "A density-of-states mass is that of one band with both spins which would hold as many carriers.", "The moments are held in their order, which a real crystal may have lost at 300 K. Another order, even of nearly the same energy, can halve or double a heavy mass.", "The calculated cell is nearly 4 copies of a smaller one. That folds the bands, so the next band can be the same one, brought from another wavevector.", "In reality an actinide's 5f bands are much changed by spin–orbit coupling and by correlation, which are left out, so the figures for any edge that is made of them are only a rough guide.", "The remaining notes are on the crystal's structure and ground state.", "A partly filled 5f shell has several states in r²SCAN, and a calculation can end in one that is up to 0.1 eV per atom above the lowest, with another gap and another ranking of the magnetic orders.", "r²SCAN puts the filled 5f levels of plutonium too high and the empty ones too low, so the real gap may be much wider than r²SCAN's, as it was by 1.5 to 2 eV in our tests of three dioxides.", "The ground state's two gaps alone don't show whether spin–orbit coupling has inverted the bands.", "With spin–orbit coupling a gap in r²SCAN is usually too narrow, unless the bands are inverted, so it needn't be nearer the real one than the gap without.", "r²SCAN can choose the wrong magnetic order, or give one to a crystal that really has none."], "caution": "Some of these results are doubtful; see the notes after them.", "values": {"electron_mass_mₑ": 3.9, "electron_density_of_states_mass_mₑ": 8.2, "effective_density_of_conduction_states_at_300_K_per_cm3": 5.9e+20, "distance_to_the_next_conduction_band_of_its_spin_eV": 0.0, "distance_to_the_conduction_bottom_of_the_other_spin_eV": 1.12, "hole_mass_mₑ": 1.3, "hole_density_of_states_mass_mₑ": 1.2, "effective_density_of_valence_states_at_300_K_per_cm3": 3.3e+19, "distance_to_the_next_valence_band_of_its_spin_eV": 0.26, "distance_to_the_valence_top_of_the_other_spin_eV": 1.12}, "structure": {"cell": {"a": 8.559}, "sites": [["Rb", "8c", 0.25, 0.25, 0.25], ["Cd", "2a", 0, 0, 0], ["Pu", "6b", 0, 0.5, 0.5], ["O", "12d", 0.25, 0, 0.5], ["O", "12e", 0.275, 0, 0]], "relaxed_in": "r²SCAN", "starting_structure": "a calculated one from the Alexandria database"}, "ground_state": {"method": "r²SCAN", "program": "dft", "energy_above_hull_meV_per_atom": 11, "magnetic_order": "ferromagnetic"}, "notes_on_the_results": {"notes": ["Spin–orbit coupling, which is left out, takes much of r²SCAN's gap, so the real masses may be far from these, and even several times lighter.", "Three bands of one spin meet at the conduction bottom, to within 5 meV.", "The gap of these bands, 0.37 eV, is well under HSE06's, 2.00, so their edges may be other states than the real ones, or have other shapes.", "The remaining notes are on the crystal's structure and ground state.", "The ground state's moments on plutonium are the spins alone, without the orbital moments that spin–orbit coupling brings. The real moments on plutonium, and their order, may be quite different, or they may vanish."]}, "run_times": {"this_property": ["r²SCAN single point with band energies, 6 runs (20 atoms, 256 k-points, spin-polarised): from 23 s (bands at 16 k-points) to 71 s (bands at 320 k-points) on 16 vCPUs, summing to 4.7 min.", "BoltzTraP2, band interpolation and Boltzmann transport (20 atoms, 10 bands, 284 irreducible k-points): 6 s on 4 vCPUs (Intel Xeon).", "Together these used 75 vCPU-minutes."]}}